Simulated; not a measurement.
{"formula": "Zr2PdPtSn2", "space_group": "Pm", "property": "band gap", "method": {"name": "HSE06, without phonons or spin–orbit coupling, but for the values that name the coupling", "program": "dft", "known_error": "In our tests on nine compounds of Pd, Pt or Ir without moments, none an oxide, fluoride or chloride, HSE06 missed the measured gap by 0.3 eV on average, either way."}, "notes": ["The change that spin–orbit coupling makes to the gap is from HSE06 made self-consistent with it.", "Coordinates of k are in the reciprocal axes of the conventional cell."], "structure": {"cell": {"a": 7.8, "b": 4.503, "c": 14.933, "beta": 100.01}, "sites": [["Zr", "1a", 0, 0, 0], ["Zr", "1a", 0.2494, 0, 0.7497], ["Zr", "1a", 0.4988, 0, 0.499], ["Zr", "1a", 0.7494, 0, 0.2496], ["Zr", "1b", 0.2479, 0.5, 0.2491], ["Zr", "1b", 0.4974, 0.5, 0.9989], ["Zr", "1b", 0.7477, 0.5, 0.7491], ["Zr", "1b", 0.9981, 0.5, 0.499], ["Pd", "1a", 0.436, 0, 0.3114], ["Pd", "1a", 0.6859, 0, 0.0619], ["Pd", "1a", 0.936, 0, 0.8119], ["Pd", "1b", 0.9359, 0.5, 0.3116], ["Pt", "1a", 0.1863, 0, 0.562], ["Pt", "1b", 0.1865, 0.5, 0.0621], ["Pt", "1b", 0.4361, 0.5, 0.8116], ["Pt", "1b", 0.6858, 0.5, 0.5619], ["Sn", "1a", 0.1234, 0, 0.3732], ["Sn", "1a", 0.3762, 0, 0.1252], ["Sn", "1a", 0.6262, 0, 0.8753], ["Sn", "1a", 0.8741, 0, 0.6253], ["Sn", "1b", 0.1211, 0.5, 0.8738], ["Sn", "1b", 0.3731, 0.5, 0.624], ["Sn", "1b", 0.6229, 0.5, 0.3729], ["Sn", "1b", 0.8714, 0.5, 0.1246]], "relaxed_in": "r²SCAN", "starting_structure": "a calculated one from the Open Quantum Materials Database"}, "values": {"band_gap_eV": 0.87, "gap_type": "indirect", "valence_top_at": "Γ", "conduction_bottom_at": "zone-boundary point k = (0.5, 0.5, −0.5)", "least_direct_gap_eV": 0.95, "least_direct_gap_at": "Γ", "band_gap_with_spin_orbit_eV": 0.79, "least_direct_gap_with_spin_orbit_eV": 0.87}, "ground_state": {"method": "r²SCAN", "program": "dft", "energy_above_hull_meV_per_atom": 1, "band_gap_eV": 0.74, "band_gap_with_spin_orbit_eV": 0.66, "magnetic_order": "none"}, "run_times": {"this_property": ["HSE06 single point with band energies (24 atoms, 32 k-points, bands at 3 k-points): 63 s on 32 vCPUs (Intel Xeon).", "HSE06 single point with band energies (24 atoms, 8 k-points, bands at 1 k-point): 25 s on 16 vCPUs (AMD EPYC).", "HSE06+SOC single point with band energies (24 atoms, 8 k-points, bands at 1 k-point): 2.4 min on 32 vCPUs (AMD EPYC).", "Together these used 1.9 vCPU-hours."]}}